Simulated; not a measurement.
{"formula": "Pb2V5O12", "space_group": "P2/c", "property": "magnetic ordering temperature, exchange couplings and magnons", "method": {"name": "r²SCAN+U (U = 1 eV on V) fit to collinear orders' energies, with a classical Monte Carlo", "program": "The DFT code and UppASD 6.0.2", "known_error": "On oxides and fluorides with a U it was mostly too low, and came within a quarter of the measured ordering temperature for 7 of 9 in our first test but only 1 of 11 in a second, where it gave 0.1 to 2 times the measured one, and it was far too high for a ferromagnetic iodide."}, "notes": ["The couplings are from the energies of collinear orders, with the relaxed crystal held. 22 runs were made, in cells of up to 76 atoms. The k-meshes have 12 to 24 points.", "The magnons are from linear spin-wave theory without anisotropy.", "The Curie–Weiss temperature is much rougher than an ordering temperature, and can have the wrong sign where couplings compete.", "A coupling's neighbours are the number of such pairs that an atom of its first site has, on average.", "With the same couplings, quantum spins S would have mean-field and Curie–Weiss temperatures (S + 1)/S times as large as these classical ones.", "With a U the couplings and magnons may still be too strong. Classical spins order too low, which can hide that in the temperature.", "An element's sites are numbered as they come in the structure.", "The values leave out spin–orbit coupling.", "The remaining notes are on the crystal's structure and ground state.", "r²SCAN+U can choose the wrong magnetic order, or give one to a crystal that really has none.", "A U can give moments to a compound with one d electron that really has none, as it does the metal SrVO₃, and VO₂, whose ions really pair."], "structure": {"cell": {"a": 8.35, "b": 5.155, "c": 11.879, "beta": 98.62}, "sites": [["Pb", "4g", 0.2801, 0.349, 0.1782], ["V", "2e", 0, 0.8859, 0.25], ["V", "4g", 0.1514, 0.1243, 0.4738], ["V", "4g", 0.4359, 0.1116, 0.8834], ["O", "2e", 0, 0.5723, 0.25], ["O", "2f", 0.5, 0.0515, 0.25], ["O", "4g", 0.0623, 0.0179, 0.1062], ["O", "4g", 0.1691, 0.4352, 0.4866], ["O", "4g", 0.2125, 0.0088, 0.3294], ["O", "4g", 0.3636, 0.0317, 0.0304], ["O", "4g", 0.4538, 0.424, 0.8664]], "relaxed_in": "r²SCAN+U (U = 1 eV on V)", "starting_structure": "a measured one from the Crystallography Open Database"}, "values": {"neel_temperature_K": 18, "mean_field_temperature_K": 48, "curie_weiss_temperature_K": 6.4, "model_keeps_the_order": true, "magnon_bandwidth_meV": 43, "fastest_magnon_speed_km_per_s": 6.1, "slowest_magnon_speed_km_per_s": 0.88, "mean_spins_with_what_they_induce_μB": {"V1": 1.0, "V2": 1.0, "V3": 1.0}, "chief_couplings": [{"pair": "V2–V2", "distance_Å": 2.98, "neighbours": 1, "spins": "opposed", "J_meV": -0.95}, {"pair": "V2–V2", "distance_Å": 4.72, "neighbours": 1, "spins": "parallel", "J_meV": 0.63}, {"pair": "V2–V3", "distance_Å": 3.01, "neighbours": 1, "spins": "parallel", "J_meV": 4.15}, {"pair": "V2–V3", "distance_Å": 3.61, "neighbours": 1, "spins": "parallel", "J_meV": -0.81}, {"pair": "V2–V3", "distance_Å": 4.8, "neighbours": 1, "spins": "opposed", "J_meV": -0.2}, {"pair": "V2–V3", "distance_Å": 5.08, "neighbours": 1, "spins": "opposed", "J_meV": -0.66}, {"pair": "V1–V2", "distance_Å": 3.03, "neighbours": 2, "spins": "parallel", "J_meV": 4.04}, {"pair": "V1–V2", "distance_Å": 3.69, "neighbours": 2, "spins": "opposed", "J_meV": -2.04}, {"pair": "V1–V2", "distance_Å": 4.8, "neighbours": 2, "spins": "opposed", "J_meV": 0.36}, {"pair": "V3–V3", "distance_Å": 3.04, "neighbours": 1, "spins": "parallel", "J_meV": 4.36}, {"pair": "V3–V3", "distance_Å": 3.49, "neighbours": 1, "spins": "opposed", "J_meV": -6.33}, {"pair": "V1–V3", "distance_Å": 3.75, "neighbours": 2, "spins": "parallel", "J_meV": -1.62}]}, "ground_state": {"method": "r²SCAN+U", "program": "dft", "energy_above_hull_meV_per_atom": 1, "magnetic_order": "antiferromagnetic"}, "notes_on_the_results": {"notes": ["They are fitted to E = −Σ J e·e over pairs of unit vectors, so a positive J favours parallel spins. There are 16 couplings, out to 5.2 Å, which take in those of longer bonds. Of the couplings, 4 are too small to tell from none, and taken as none. The fit misses the energies by 0.13 meV per spin, where those energies span 13 meV per spin.", "All of one atom's couplings add up to: V1 +8.17, V2 +11.5, V3 +13.3 meV. In such a sum each counts as positive where it favours this order. In the model, parallel spins lie 4.9 meV per spin above this order, with the structure held.", "In the model this order is stable against every small turn, so no spiral, canting or other order lies lower."]}, "run_times": {"this_property": ["r²SCAN+U single point, 22 runs (spin-polarised): from 17 s (38 atoms, 24 k-points) to 59 s (76 atoms, 12 k-points) on 16 vCPUs, summing to 11 min.", "UppASD, classical Heisenberg Monte Carlo temperature scan with the model's ground state and spin waves (20 spins and 80 couplings per cell, supercells of some thousands of spins): 19 s on 16 vCPUs (Intel Xeon).", "Together these used 3.1 vCPU-hours."]}}